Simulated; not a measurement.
{"formula": "AgZnAsS3", "space_group": "Cc", "property": "refractive index and optical absorption", "method": {"name": "r²SCAN by independent particles, moved to HSE06's gap, without excitons, local fields, phonons or spin–orbit coupling", "program": "dft", "known_error": "In our tests on 54 crystals with direct gaps over 1.2 eV, it missed the refractive index measured below the gap by 3% on average, while Abbe numbers were about a quarter too high, and absorption near the edge was often only half the measured."}, "notes": ["Local fields, which are strong in a molecule or a molecular ion, would lower the index most along its bonds, and can halve the birefringence.", "The onsets share the error of HSE06's gap. In our tests on 80 compounds of Cu or Ag, HSE06 missed the measured gap by 0.35 eV on average, and was usually too narrow.", "The remaining notes are on the crystal's structure and ground state.", "r²SCAN puts Cu's and Ag's filled d levels too high, so such a compound's gap is typically 0.6 to 1.1 eV too narrow, and can close."], "structure": {"cell": {"a": 6.578, "b": 11.089, "c": 7.619, "beta": 115.04}, "sites": [["Ag", "4a", 0, 0.0425, 0], ["Zn", "4a", 0.0293, 0.2865, 0.5298], ["As", "4a", 0.4974, 0.1364, 0.5012], ["S", "4a", 0.379, 0.3708, 0.1547], ["S", "4a", 0.423, 0.2706, 0.7038], ["S", "4a", 0.4261, 0.0338, 0.1248]], "relaxed_in": "r²SCAN", "starting_structure": "a calculated one from the Alexandria database"}, "values": {"refractive_index_at_long_wavelengths": 2.67, "electronic_permittivity": 7.11, "refractive_index_at_589_nm": 2.88, "refractive_index_at_589_nm_by_polarisation": {"at 48° from a": 2.73, "along b": 2.92, "at 23° from c": 2.99}, "birefringence_at_long_wavelengths": 0.198, "birefringence_at_589_nm": 0.261, "abbe_number": 9.1, "onset_of_direct_absorption_at_1_per_μm_eV": 3.19, "onset_above_band_gap_eV": 0.3, "onset_of_direct_absorption_at_10_per_μm_eV": 3.27, "direct_absorption_at_589_nm_per_μm": 0, "efficiency_of_an_ideal_solar_cell_0.5_μm_thick_by_direct_absorption_percent": 2.6}, "ground_state": {"method": "r²SCAN", "program": "dft", "energy_above_hull_meV_per_atom": 35, "magnetic_order": "none"}, "notes_on_the_results": {"notes": ["Every transition is moved up by 0.65 eV, which makes the least direct gap 3.14 eV, as in HSE06. The band gap in HSE06 is 2.89 eV, and without phonons nothing is absorbed between the two.", "The transition across r²SCAN's least direct gap, at Γ, is weak: its Kane energy 2|p|²/m is 0.07 eV, as a mean over polarisations. The first transition at that point whose mean Kane energy is 1 eV or more lies 0.15 eV higher.", "The polarisations' onsets lie close together: their spread, from where one reaches 1 per μm to where all do, is 0.03 eV.", "Up to 10 eV, the mean ε₂, smoothed, has peaks of 9.2 at 3.7 eV, 8.7 at 4.4 eV and 8.9 at 5.2 eV.", "Sunlight (AM1.5G) offers 2.5 mA/cm² above the band gap of 2.89 eV, of which a film 500 nm thick on a mirror, with no reflection at its front, absorbs 1.1 by direct transitions. With only the radiative loss of a perfect absorber with that gap, a film's efficiency would be 2.6%."]}, "run_times": {"this_property": ["HSE06 single point with band energies (12 atoms, 36 k-points, bands at 9 k-points): 43 s on 16 vCPUs (AMD EPYC).", "r²SCAN single point with independent-particle optics, 2 runs (12 atoms, 84 k-points): 43 s (1 k-point for the optics, 20 empty bands) and 7.8 min (49 empty bands) on 4 vCPUs (AMD EPYC).", "Together these used 46 vCPU-minutes."]}}